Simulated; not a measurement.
{"formula": "C11H12Cl2N6O", "space_group": "P-1", "property": "orbital make-up of the electronic states", "method": {"name": "r²SCAN+rVV10, with Löwdin's projections of the states", "program": "our DFT code", "known_error": "In our tests on 61 crystals, our DFT code and VASP agreed within 0.05 eV on a centre and 1 point on a share nine times in ten, but another choice of orbitals often changes a share by 10 to 60% of itself, and typically moves a centre by 0.1 eV, or by 0.3 for an early metal's d and 0.7 for a metal's p."}, "notes": ["Our DFT code projects the states on free atoms' orbitals, made orthogonal by Löwdin's method, and our own script averages over energy, so counts and shares are approximate.", "A shell's centre is the mean energy of the middle 80% of its filled states, over all its element's atoms, and its marks are the means around their 10% and 90% points. Its count includes its share of the bonds, so a formally empty shell has one too.", "What a shell has below the lowest energy that is counted, as in the 2s bands of N, O and F, is left out, so its count can be short.", "Energies are from the valence-band top, and states are counted down to −12 eV. A shell may have gaps between its marks, so its centre is a mean and needn't be a level. Weight in a distant band can pull a mark far out, and the centre too.", "The shares of the highest filled and the lowest empty state are means over any states that are degenerate with them. Those within 0.3 eV can differ, since a flatter band nearby can outweigh that state.", "The rest of the states lies in shells that aren't named, such as most elements' outer s, or in no orbital, as between the atoms.", "The remaining notes are on the crystal's structure and ground state.", "In a crystal of molecules, the gap in r²SCAN+rVV10 was typically 35 to 45% narrower than by G₀W₀ in our tests."], "values": {"filled_shells": {"C 2p": {"electrons_per_atom": 2.5, "centre_eV": -5.17, "lower_mark_eV": -9.3, "upper_mark_eV": -1.2}, "H 1s": {"electrons_per_atom": 0.6, "centre_eV": -6.33, "lower_mark_eV": -9.6, "upper_mark_eV": -3.7}, "O 2p": {"electrons_per_atom": 4.7, "centre_eV": -2.96, "lower_mark_eV": -6.9, "upper_mark_eV": -0.7}, "N 2p": {"electrons_per_atom": 3.8, "centre_eV": -4.7, "lower_mark_eV": -9.6, "upper_mark_eV": -0.5}, "Cl 3p": {"electrons_per_atom": 5.0, "centre_eV": -3.31, "lower_mark_eV": -6.6, "upper_mark_eV": -1.3}}, "shares_within_0.3_eV_of_the_valence_band_top_percent": {"N 2p": 59, "C 2p": 30, "Cl 3p": 2, "O 2p": 1, "H 1s": 1, "the rest": 8}, "shares_within_0.3_eV_of_the_conduction_band_bottom_percent": {"N 2p": 60, "C 2p": 34, "Cl 3p": 1, "H 1s": 1, "the rest": 5}, "shares_of_the_highest_filled_state_percent": {"N 2p": 60, "C 2p": 28, "Cl 3p": 1, "the rest": 10}, "shares_of_the_lowest_empty_state_percent": {"N 2p": 58, "C 2p": 35, "H 1s": 1, "the rest": 6}}, "structure": {"cell": {"a": 7.394, "b": 9.506, "c": 10.456, "alpha": 107.38, "beta": 107.88, "gamma": 101.37}, "sites": [["C", "2i", 0.0946, 0.2388, 0.0714], ["C", "2i", 0.1639, 0.4132, 0.1251], ["C", "2i", 0.1692, 0.3442, 0.5466], ["C", "2i", 0.1926, 0.9516, 0.4544], ["C", "2i", 0.1925, 0.8227, 0.3481], ["C", "2i", 0.2701, 0.2363, 0.5775], ["C", "2i", 0.2742, 0.1016, 0.4639], ["C", "2i", 0.2882, 0.4789, 0.7918], ["C", "2i", 0.278, 0.8414, 0.251], ["C", "2i", 0.3674, 0.1199, 0.369], ["C", "2i", 0.3701, -0.01, 0.2638], ["H", "2i", 0.0232, 0.6017, 0.6044], ["H", "2i", 0.0469, 0.2406, 0.3212], ["H", "2i", 0.0322, 0.4521, 0.1026], ["H", "2i", 0.109, 0.0424, 0.9345], ["H", "2i", 0.1313, 0.9387, 0.5336], ["H", "2i", 0.128, 0.7069, 0.3418], ["H", "2i", 0.2344, 0.2185, 0.9298], ["H", "2i", 0.2456, 0.4611, 0.2431], ["H", "2i", 0.2593, 0.4563, 0.0748], ["H", "2i", 0.291, 0.7002, 0.8867], ["H", "2i", 0.2796, 0.7423, 0.1676], ["H", "2i", 0.4344, 0.627, 1.0028], ["O", "2i", 0.0156, 0.8287, 0.8806], ["N", "2i", 0.0532, 0.3223, 0.4125], ["N", "2i", 0.1541, 0.1613, 0.9722], ["N", "2i", 0.1836, 0.4672, 0.6575], ["N", "2i", 0.3253, 0.6087, 0.9058], ["N", "2i", 0.3458, 0.2462, 0.7124], ["N", "2i", 0.3554, 0.3656, 0.8234], ["Cl", "2i", 0.5022, 0.9888, 0.8457], ["Cl", "2i", 0.4959, 0.304, 0.3916]], "relaxed_in": "r²SCAN+rVV10", "starting_structure": "a measured one from the Crystallography Open Database"}, "ground_state": {"method": "r²SCAN+rVV10", "program": "our DFT code", "energy_above_hull_meV_per_atom": 250, "magnetic_order": "none"}, "notes_on_the_results": {"notes": ["The remaining notes are on the crystal's structure and ground state.", "Its volume ends 7% smaller than in the measured structure from which it began. The calculation leaves out thermal and zero-point expansion."]}, "run_times": {"this_property": ["Our DFT code, r²SCAN+rVV10 single point with density of states (64 atoms, 36 k-points, 378-point k-mesh for the density of states): 3.7 min on 16 vCPUs (Intel Xeon)."]}}